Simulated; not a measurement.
{"formula": "Hf4AlC2P", "space_group": "P-6m2", "property": "Bader charges", "method": {"name": "r²SCAN, with Bader's analysis of the density", "program": "our DFT code", "known_error": "In our tests on over 100 crystals, our DFT code's and VASP's mean charges of an element differed by 0.01 e in the median, and by about 0.3 e at most, in perchlorates, where our DFT code's match a calculation with all the electrons."}, "notes": ["Sites are numbered by element in the order of the structure's list, and are given only where an element's atoms differ by 0.05 e or more.", "A Bader charge is not an oxidation state: in a salt it's usually smaller, and in an alloy it also counts how the atoms share the space.", "Our own script averages the atoms' charges, and gives any maximum of the density on a bond between two like atoms of a non-metal or metalloid to those atoms.", "Electrons between the atoms, as in an electride, count as an atom's unless the density has a maximum there.", "The values leave out spin–orbit coupling."], "values": {"mean_charges_e": {"Hf": 1.74, "Al": -0.93, "C": -2.22, "P": -1.59}, "charges_of_unlike_sites_e": {"Hf1": 1.89, "Hf2": 1.59}, "mean_basin_volumes_Å3": {"Hf": 13.2, "Al": 24.8, "C": 14.4, "P": 20.6}}, "structure": {"cell": {"a": 3.344, "c": 13.117}, "sites": [["Hf", "2g", 0, 0, 0.3649], ["Hf", "2h", "1/3", "2/3", 0.1738], ["Al", "1a", 0, 0, 0], ["C", "2i", "2/3", "1/3", 0.2681], ["P", "1d", "1/3", "2/3", 0.5]], "relaxed_in": "r²SCAN", "starting_structure": "a calculated one from the Open Quantum Materials Database"}, "ground_state": {"method": "r²SCAN", "program": "our DFT code", "energy_above_hull_meV_per_atom": 62, "magnetic_order": "none"}, "run_times": {"this_property": ["Our DFT code, r²SCAN single point with Bader charges (8 atoms, 900 k-points): 30 s on 4 vCPUs (AMD EPYC)."]}}